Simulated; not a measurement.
{"formula": "UCr5P3", "space_group": "P2_1/m", "property": "electric field gradients and quadrupole couplings", "method": {"name": "r²SCAN", "program": "dft", "known_error": "In our tests on 74 crystals, none a known magnet or with a U, 83 quadrupole couplings lay typically 10% from the measured ones, but small ones can be far off, and in four salts with nearly degenerate d orbitals Fe's Mössbauer splittings were mostly 1.6 to 3 times too large."}, "notes": ["The gradients are for atoms at rest. Vzz is the tensor's principal value of largest size. A coupling is the size of eQVzz/h, for the isotope's tabulated quadrupole moment Q (Stone, IAEA, INDC(NDS)-0833, 2021). A site's number counts its element's sites in the structure's order.", "Spin–orbit coupling is left out, which can move the gradients at and beside U. In our tests it moved some heavy elements' by next to nothing, and Bi's in Bi₂Se₃ by over half.", "The gradients are those of the magnetic state, whose order, uneven filling of the orbitals or slight distortion can give a site a gradient or an asymmetry that the structure's symmetry forbids. Where it makes a site's atoms differ, the largest is given. An NQR line leaves out the hyperfine field of that order, which would split it.", "The remaining notes are on the crystal's structure and ground state.", "r²SCAN puts the magnetic metals Cr, Fe and Co too low in energy beside many of their compounds, so one that has been made can seem unstable, most of all where that element is among its competing phases.", "A partly filled 5f shell has several states in r²SCAN, and a calculation can end in one that is up to 0.1 eV per atom above the lowest, with another gap and another ranking of the magnetic orders. In our tests, r²SCAN's volumes for metals with moments on uranium ran from 4% too small to 7% too large.", "DFT can miss strong correlation in the 5f bands of uranium, so the real states at the Fermi level may be quite different.", "r²SCAN can give a metal moments that are too large, or that the real one lacks, and can choose the wrong order.", "r²SCAN's large moments on Cr made several metals' volumes over 5% too large in our tests."], "caution": "Some of these results are doubtful; see the notes after them.", "structure": {"cell": {"a": 7.212, "b": 3.736, "c": 9.706, "beta": 100.12}, "sites": [["U", "2e", 0.1922, 0.25, 0.2769], ["Cr", "2e", 0.0804, 0.25, 0.5894], ["Cr", "2e", 0.3821, 0.25, 0.008], ["Cr", "2e", 0.4603, 0.25, 0.5832], ["Cr", "2e", 0.6825, 0.25, 0.2268], ["Cr", "2e", 0.8678, 0.25, 0.9927], ["P", "2e", 0.1027, 0.25, 0.8436], ["P", "2e", 0.5682, 0.25, 0.8332], ["P", "2e", 0.7492, 0.25, 0.4874]], "relaxed_in": "r²SCAN", "starting_structure": "a calculated one from the Materials Project"}, "values": {"sites": {"U": {"Vzz_1e21_V_per_m2": null}, "Cr1": {"Vzz_1e21_V_per_m2": 0.8, "asymmetry": 0.25, "Vzz_axis": "at 58° to its shortest bond (to P)", "isotope": "53Cr", "quadrupole_coupling_size_MHz": 2.9, "highest_NQR_line_MHz": 1.46}, "Cr2": {"Vzz_1e21_V_per_m2": 2.09, "asymmetry": 0.87, "Vzz_axis": "at 42° to its shortest bond (to P)", "isotope": "53Cr", "quadrupole_coupling_size_MHz": 7.56, "highest_NQR_line_MHz": 4.23}, "Cr3": {"Vzz_1e21_V_per_m2": -0.47, "asymmetry": 0.62, "Vzz_axis": "along b", "isotope": "53Cr", "quadrupole_coupling_size_MHz": 1.72, "highest_NQR_line_MHz": 0.914}, "Cr4": {"Vzz_1e21_V_per_m2": -2.82, "asymmetry": 0.44, "Vzz_axis": "towards a neighbouring P", "isotope": "53Cr", "quadrupole_coupling_size_MHz": 10.2, "highest_NQR_line_MHz": 5.27}, "Cr5": {"Vzz_1e21_V_per_m2": -2.77, "asymmetry": 0.98, "isotope": "53Cr", "quadrupole_coupling_size_MHz": 10.1, "highest_NQR_line_MHz": 5.78}, "P1": {"Vzz_1e21_V_per_m2": -1.61, "asymmetry": 0.55}, "P2": {"Vzz_1e21_V_per_m2": -1.67, "asymmetry": 0.43}, "P3": {"Vzz_1e21_V_per_m2": -1.6, "asymmetry": 0.39}}}, "ground_state": {"method": "r²SCAN", "program": "dft", "energy_above_hull_meV_per_atom": 1, "magnetic_order": "antiferromagnetic"}, "notes_on_the_results": {"notes": ["In 10²¹ V/m², Vzz comes out as +18.9 (asymmetry 0.13) at U. That isn't given as a value, since the f shell may be partly filled, and this calculation can't be relied on for which of its orbitals are filled.", "By Löwdin's projections, Cr2's d orbitals hold 5.27 electrons, and dxy + dx²−y² − (dxz + dyz)/2 − dz² is +0.02, with z along the axis of Vzz; Cr4's d orbitals hold 5.09 electrons, and dxy + dx²−y² − (dxz + dyz)/2 − dz² is −0.06, with z along the axis of Vzz; Cr5's d orbitals hold 5.14 electrons, and dxy + dx²−y² − (dxz + dyz)/2 − dz² is −0.10, with z along the axis of Vzz. These counts move charge from anions to cations, so they compare only between sites with like neighbours, and to about 0.03 electron. A positive imbalance makes Vzz more positive, but uneven p orbitals, which aren't counted, often outweigh it.", "At P1, P2 and P3, a coarser mesh of k-points may change the gradient by up to a quarter, or by 0.04 × 10²¹ V/m² where it is small.", "Where the asymmetry is near 1, Vzz's sign and axis say little.", "The remaining notes are on the crystal's structure and ground state.", "The ground state's moments on uranium are the spins alone, without the orbital moments that spin–orbit coupling brings. The real moments on uranium, and their order, may be quite different, and in many such metals they vanish."]}, "run_times": {"this_property": ["r²SCAN single point with electric field gradients, 2 runs (18 atoms, spin-polarised): 5.5 min (360 k-points) and 9.7 min (720 k-points) on 16 vCPUs (AMD EPYC).", "r²SCAN single point (18 atoms, 360 k-points, spin-polarised): 3.9 min on 16 vCPUs (AMD EPYC).", "Together these used 5.1 vCPU-hours."]}}